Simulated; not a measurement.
{"material": "amorphous Al₀.₇Mg₀.₃O₁.₃₅ on monolayer WSe₂", "family": "amorphous insulators on monolayer channels", "design": {"channel": "WSe2", "host": "Al", "guest": "Mg", "share": 0.3, "nitrogen": 0}, "what": "band alignment of amorphous Al₀.₇Mg₀.₃O₁.₃₅ and monolayer WSe₂, as the mean of 12 stacks", "method": "A stack is periodic, with one perfect trigonal prismatic sheet of 12 formula units between the two faces of a film of the insulator. The film was melted and quenched alone by the learned potential PET-MAD, with every mass set to 25 u, and four hydrogens on each face, which extra anions balance (two H₂O in an oxide). Restraints kept it within 21 Å, the anions apart, and each hydrogen on an anion near its face. That potential, with D3's dispersion, laid the sheet on the film and set the stack's height. Then r²SCAN+rVV10 relaxed its atoms for up to about eight steps at Γ, and r²SCAN at one other k-point lined up the sheet and the film's middle by the potentials at their atoms. The insulator's edges are medians over 6 cells of the glass alone, which PET-MAD quenched and r²SCAN relaxed. They are from PBE0 with 1/ε∞ of exact exchange, in one snapshot of PET-MAD's zero-point and 300 K vibrations. The sheet is cut from the 2H crystal, as r²SCAN+rVV10 relaxes that. Its edges are the free sheet's in HSE06, each moved as spin–orbit coupling moves r²SCAN's. The code is our DFT code, but for the crystal, the spin–orbit shifts and the glass's ε∞, which are VASP's. VASP is version 6.6.1, in our patched build r9 for the channel, and our patched build r10 for the permittivity. Stacks and cells of the glass are tested by their structures, with limits of our own, and those that fail are left out of the means. A stack fails if its film flew apart in the melt, if its film is polarised, if it holds a molecule of N₂, or if it partly crystallised. A cell of the glass fails for either of the last two reasons, and also counts as partly crystallised if neighbouring cations' bond-order vectors q₆ overlap by over 0.5 on average. One with a bond between two anions is also run in r²SCAN on 2×2×2 k-points, and fails unless it has a gap of at least 0.5 eV there. Any that fail several tests are counted under only one. The method's own check against measurements was made without these tests. A film counts as polarised if its ions' formal charges, such as −2 for O, add up to a dipole of over 15 e Å, or if its potential varies by over 1 eV with depth. That potential is r²SCAN's at the atoms, less the bulk glass's, averaged over each of six layers 3 Å deep, and without the part that the two surfaces share in the median of this design's films. PET-MAD gives forces in two ways, as the gradient of its energy and by a quicker direct prediction, which needn't agree with it. The glass alone was quenched with the gradient. The stacks, and the glasses in the method's own check against measurements, were quenched with the direct forces. The optical permittivity is from r²SCAN in VASP.", "check_against_measurements": {"summary": "This method failed its check, against 20 barriers for holes by photoemission on MoS₂ and WS₂ of one or more layers. A change of insulator was 1.31 eV off (root mean square), where 0.5 was allowed and predicting no change gives 1.28. The values were 1.0 eV off, and the worst, one each of TiO₂ and ZnO, 2.5 eV. Three changes of channel on silica were 0.95 eV off, against 0.57. Six conduction edges by internal photoemission were from 0.4 eV too low to 1.4 eV too high. These figures are from before hydrogen was tethered to the anions in the melt. The channel's gap, which the barrier for electrons subtracts, is unchecked, as are the density, the permittivity and the bonds.", "properties": {}}, "caveats": ["A stack has a gap if r²SCAN gives it over 0.3 eV at its one k-point. The others are averaged in, and the mean is unsound if they are the majority.", "By our own rule, a cell is partly crystallised if its cations' strongest Bragg peak is over half a perfect crystal's. Glassy ones have 0.15 to 0.4 of it, and some lie between.", "The hybrid's gaps of these glasses can miss those of real films by about 2 eV either way. Silica's is 9.9 eV against a measured 8.9 (Afanas'ev and Stesmans, 2000).", "The quick quench leaves defects in some films, such as molecules of water, or silicon with under four anions."], "caution": "Some of these results are doubtful; see the notes after them.", "percent_of_stacks_with_a_gap": 100.0, "channel_gap_ev": 1.763, "values": {"electron_barrier_ev": 1.756, "hole_barrier_ev": 3.282, "insulator_gap_ev": 6.801, "density_g_cm3": 2.9, "optical_permittivity": 2.679}, "standard_errors_of_sampling": {"electron_barrier_ev": 0.138, "hole_barrier_ev": 0.157, "insulator_gap_ev": 0.087, "density_g_cm3": 0.035, "optical_permittivity": 0.02}, "standard_deviation_between_stacks_ev": 0.453, "with_the_glass_edges_from": {"r2scan": {"electron_barrier_ev": 0.984, "hole_barrier_ev": 1.314}, "hse06": {"electron_barrier_ev": 1.187, "hole_barrier_ev": 2.168}, "dielectric_dependent_pbe0_at_rest": {"electron_barrier_ev": 1.888, "hole_barrier_ev": 3.395}}, "tests_of_the_structures": {"stacks": {"calculated": 16, "passed": 12, "polarised": 4}, "cells_of_the_glass": {"calculated": 6, "passed": 6}}, "estimate_for_four_sheets": {"how": "No such stack was calculated. Four free sheets' edges are placed by the potentials at their outermost sheet's atoms, in the monolayer's line-up. They are from a 6×6 k-mesh, which can widen the gap by about 0.1 eV.", "electron_barrier_ev": 1.872, "hole_barrier_ev": 3.339, "channel_gap_ev": 1.59}, "definitions": "The barrier for holes is the channel's valence edge less the insulator's, and that for electrons is the insulator's conduction edge less the channel's. By our own rule, the glass's valence edge passes over one filled level for every 20 anions, which in oxides usually puts it 0.2 to 0.7 eV under the highest, and with nitrogen can put it further. Its conduction edge passes over up to as many empty levels that are spread over fewer than ten atoms.", "notes_on_the_results": {"caveats": ["The barriers rest on the dipoles of the film's faces, which the potential and the assumed amount of hydrogen set, and the standard errors leave that out. The potential feels no long-range field, and nothing keeps a film unpolarised. So a stack's barriers are for the film's middle, between faces whose own can differ by up to 1 eV in the stacks that count. An insulator that is grown on a sheet may meet it quite differently, and its screening of the sheet's gap isn't included."]}, "run_times": ["r²SCAN and HSE06 on the channel in our DFT code, 2 runs (3 to 12 atoms): 24 to 45 s each on 16 vCPUs (AMD EPYC, Intel Xeon).", "melt and quench of the film with PET-MAD, 16 runs (160 atoms): 1,743 to 3,403 s each on 4 vCPUs (AMD EPYC, Intel Xeon).", "relaxation of the sheet on the film with PET-MAD and D3, 16 runs (196 atoms): 512 to 1,258 s each on 4 vCPUs (AMD EPYC).", "r²SCAN+rVV10 relaxation of the stack in our DFT code, 16 runs (196 atoms): 67 to 188 s each on 16 vCPUs (AMD EPYC, Intel Xeon).", "melt, quench and vibrations of the glass with PET-MAD, on its energy's gradient, 6 runs (127 atoms): 3,859 to 5,765 s each on 4 vCPUs (AMD EPYC).", "r²SCAN relaxation of the glass in our DFT code, 6 runs (127 atoms): 131 to 364 s each on 16 vCPUs (AMD EPYC, Intel Xeon).", "levels of the glass in our DFT code, once with HSE06 and twice with dielectric-dependent PBE0, 6 runs (127 atoms): 166 to 451 s each on 16 vCPUs (AMD EPYC, Intel Xeon)."]}